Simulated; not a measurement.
{"formula": "Ca6Al3Si8N18", "space_group": "P1", "property": "orbital make-up of the electronic states", "method": {"name": "r²SCAN, with Löwdin's projections of the states", "program": "our DFT code", "known_error": "In our tests on 61 crystals, our DFT code and VASP agreed within 0.05 eV on a centre and 1 point on a share nine times in ten, but another choice of orbitals often changes a share by 10 to 60% of itself, and typically moves a centre by 0.1 eV, or by 0.3 for an early metal's d and 0.7 for a metal's p."}, "notes": ["Our DFT code projects the states on free atoms' orbitals, made orthogonal by Löwdin's method, and our own script averages over energy, so counts and shares are approximate.", "A shell's centre is the mean energy of the middle 80% of its filled states, over all its element's atoms, and its marks are the means around their 10% and 90% points. Its count includes its share of the bonds, so a formally empty shell has one too.", "What a shell has below the lowest energy that is counted, as in the 2s bands of N, O and F, is left out, so its count can be short.", "Energies are from the valence-band top, and states are counted down to −12 eV. A shell may have gaps between its marks, so its centre is a mean and needn't be a level. Weight in a distant band can pull a mark far out, and the centre too.", "The shares of the highest filled and the lowest empty state are means over any states that are degenerate with them. Those within 0.3 eV can differ, since a flatter band nearby can outweigh that state.", "The rest of the states lies in shells that aren't named, such as most elements' outer s, or in no orbital, as between the atoms. Most metals' empty p shells aren't projected on, so their neighbours' counts and shares take in part of that weight.", "The empty d shell of Ca is projected on for the shares, and not for the counts.", "The d shell of Ca is wide enough to take in part of the neighbours' states, so its weight in the filled states can be too high.", "The remaining notes are on the crystal's structure and ground state.", "Where the moments lie on non-metals, the gap in r²SCAN can be far narrower than a hybrid functional's.", "r²SCAN can choose the wrong magnetic order, or give one to a crystal that really has none."], "caution": "The crystal's structure or ground state is in some doubt; see the notes after the results.", "values": {"filled_shells": {"Al 3p": {"electrons_per_atom": 0.9, "centre_eV": -3.83, "lower_mark_eV": -6.2, "upper_mark_eV": -1.7}, "Si 3p": {"electrons_per_atom": 1.2, "centre_eV": -4.74, "lower_mark_eV": -7.0, "upper_mark_eV": -2.3}, "N 2p": {"electrons_per_atom": 4.6, "centre_eV": -2.93, "lower_mark_eV": -6.5, "upper_mark_eV": -0.7}}, "shares_within_0.3_eV_of_the_valence_band_top_percent": {"N 2p": 89, "Ca 3d": 6, "Si 3p": 1, "Al 3p": 1, "the rest": 4}, "shares_within_0.3_eV_of_the_conduction_band_bottom_percent": {"N 2p": 84, "Ca 3d": 10, "Si 3p": 1, "the rest": 5}, "shares_of_the_highest_filled_state_percent": {"N 2p": 89, "Ca 3d": 5, "Si 3p": 1, "Al 3p": 1, "the rest": 4}, "shares_of_the_lowest_empty_state_percent": {"N 2p": 82, "Ca 3d": 11, "Si 3p": 1, "Al 3p": 1, "the rest": 5}, "other_spins_edge_below_the_valence_band_top_eV": 0.07, "other_spins_edge_above_the_conduction_band_bottom_eV": 3.09, "top_and_bottom_have_opposite_spins": false}, "structure": {"cell": {"a": 7.537, "b": 7.527, "c": 7.605, "alpha": 81.16, "beta": 79.62, "gamma": 79.94}, "sites": [["Ca", "1a", 0, 0, 0], ["Ca", "1a", 0.0239, 0.0493, 0.4222], ["Ca", "1a", 0.3139, 0.3403, 0.3359], ["Ca", "1a", 0.3457, 0.3354, 0.7507], ["Ca", "1a", 0.5603, 0.7244, 0.7174], ["Ca", "1a", 0.6826, 0.7178, 0.1008], ["Al", "1a", 0.6532, 0.3245, 0.0482], ["Al", "1a", 0.7014, 0.3943, 0.4296], ["Al", "1a", 0.9696, 0.6712, 0.3855], ["Si", "1a", 0.0312, 0.4064, 0.085], ["Si", "1a", 0.0531, 0.7217, 0.7547], ["Si", "1a", 0.2889, 0.6688, 0.0483], ["Si", "1a", 0.3545, 0.7431, 0.4181], ["Si", "1a", 0.3869, 0.0535, 0.0838], ["Si", "1a", 0.6313, 0.0072, 0.3756], ["Si", "1a", 0.7046, 0.0661, 0.7573], ["Si", "1a", 0.9396, 0.3681, 0.7118], ["N", "1a", 0.0212, 0.4925, 0.8528], ["N", "1a", 0.1122, 0.563, 0.1859], ["N", "1a", 0.1222, 0.2461, 0.5928], ["N", "1a", 0.1276, 0.7362, 0.5222], ["N", "1a", 0.1775, 0.1993, 0.1039], ["N", "1a", 0.2117, 0.7779, 0.8592], ["N", "1a", 0.3374, 0.8291, 0.1817], ["N", "1a", 0.4539, 0.9015, 0.4809], ["N", "1a", 0.4714, 0.5275, 0.4581], ["N", "1a", 0.4852, 0.5232, 0.9946], ["N", "1a", 0.4921, 0.0422, 0.869], ["N", "1a", 0.5406, 0.1364, 0.1908], ["N", "1a", 0.6897, 0.146, 0.5263], ["N", "1a", 0.7924, 0.2317, 0.8441], ["N", "1a", 0.8112, 0.3886, 0.1865], ["N", "1a", 0.8315, 0.8774, 0.2895], ["N", "1a", 0.8405, 0.5076, 0.5455], ["N", "1a", 0.8418, 0.8579, 0.7967]], "relaxed_in": "r²SCAN", "starting_structure": "a calculated one from the Materials Project"}, "ground_state": {"method": "r²SCAN", "program": "our DFT code", "energy_above_hull_meV_per_atom": 87, "magnetic_order": "ferromagnetic", "kind_of_order_is_decided_in_this_method": false}, "notes_on_the_results": {"notes": ["The remaining notes are on the crystal's structure and ground state.", "The magnetic order is undecided, since the lowest states are too close to rank with confidence. The spins lie 7.5 Å or more apart and hardly couple, so they would be paramagnetic at all but the lowest temperatures.", "The gap depends on the order: in r²SCAN and on the same k-points, another state, with opposed spins and no net moment, has a gap that is 0.08 eV wider."]}, "run_times": {"this_property": ["Our DFT code, r²SCAN single point with density of states, 2 runs (35 atoms, 4×4×4 k-mesh, 8×8×8 k-mesh for the density of states, spin-polarised): 11 min each on 16 vCPUs (AMD EPYC).", "Of these, the runs added for the analysis of the shells (methods run: r²SCAN) used 2.8 vCPU-hours.", "Of these, the runs added for the analysis of the band edges (methods run: r²SCAN) used 2.8 vCPU-hours.", "A calculation may also rest on runs that weren't added for it."]}}